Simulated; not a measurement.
{"material": "amorphous Si₃₄Ge₃₃Se₃₃", "nominal_atomic_percent": {"Ge": 33.0, "Se": 33.0, "Si": 34.0}, "how_its_cells_were_made": "A learned potential (a NEP) cooled 6 melts of about 100 atoms (starting temperature 1200 K) at 0.7 K/ps, under 0.3 GPa, and another, PET-MAD, annealed them. VASP, in r²SCAN+rVV10 without spin, then relaxed each glass's atoms and volume at 0 K. The melts were cooled under a load, which was chosen to bring six trial glasses near their measured densities. So fast a quench leaves more disorder than a real glass has, and the composition may really crystallise or unmix.", "cell": "Number 3 of 6. One cell's values scatter about the glass's.", "atoms_in_the_cell": {"Ge": 33, "Se": 33, "Si": 34}, "structure": {"method": "A learned potential's quench, last relaxed in r²SCAN+rVV10 by our DFT code.", "cubic_cell_side_angstrom": 13.509, "positions_angstrom": {"Ge": [[12.82, 1.18, 1.37], [2.08, 8.52, 5.77], [6.37, 7.61, 1.0], [13.32, 6.98, 1.06], [1.51, 2.11, 1.0], [9.57, 11.72, 11.48], [3.79, 8.72, 4.16], [11.04, 5.91, 6.55], [0.27, 10.17, 5.43], [6.34, 3.62, 11.43], [1.18, 11.79, 3.8], [5.88, 5.89, 7.88], [4.96, 6.58, 4.47], [10.34, 4.39, 13.31], [1.81, 4.17, 2.22], [13.28, 9.49, 11.84], [2.76, 13.4, 12.2], [4.12, 1.29, 4.36], [6.8, 3.89, 1.69], [12.78, 6.32, 4.77], [2.26, 12.73, 7.34], [12.81, 13.19, 10.9], [5.34, 5.76, 2.21], [13.29, 10.7, 0.56], [12.02, 4.03, 10.0], [13.5, 11.42, 7.62], [11.65, 3.38, 1.76], [9.86, 13.19, 0.07], [7.31, 4.84, 9.51], [12.28, 12.85, 13.36], [8.46, 8.16, 2.13], [5.24, 2.23, 0.79], [3.52, 0.96, 1.99]], "Se": [[9.03, 10.79, 0.33], [10.26, 0.67, 6.86], [8.26, 9.9, 3.75], [4.5, 10.95, 4.65], [4.86, 11.34, 10.34], [10.95, 12.51, 3.81], [2.61, 3.37, 4.38], [11.15, 2.7, 11.79], [7.38, 6.71, 12.56], [8.69, 3.16, 8.46], [1.58, 8.8, 9.17], [6.42, 11.62, 7.11], [5.46, 11.3, 0.52], [3.27, 8.4, 12.24], [11.9, 7.78, 7.87], [13.34, 5.81, 10.96], [7.86, 0.25, 9.75], [0.08, 1.3, 5.22], [7.02, 3.79, 5.48], [9.15, 6.4, 9.71], [9.93, 10.61, 6.9], [5.36, 8.11, 8.56], [10.78, 8.13, 12.22], [9.37, 6.2, 3.26], [13.42, 2.64, 8.67], [4.88, 2.22, 7.65], [7.7, 0.77, 3.83], [1.41, 11.88, 10.93], [8.25, 10.14, 10.2], [11.69, 10.97, 10.5], [10.35, 3.03, 3.99], [6.92, 0.76, 13.36], [2.88, 4.76, 9.56]], "Si": [[3.2, 1.0, 8.75], [9.92, 9.13, 5.15], [12.15, 8.71, 4.34], [13.08, 0.01, 3.43], [10.3, 8.93, 0.83], [6.34, 1.2, 11.19], [3.22, 5.22, 5.61], [4.63, 9.19, 0.47], [12.32, 9.0, 1.98], [13.18, 5.17, 2.65], [3.44, 12.43, 0.75], [2.24, 2.27, 12.2], [1.86, 2.69, 9.86], [6.93, 6.1, 5.76], [6.85, 11.71, 9.35], [7.98, 3.07, 3.57], [2.22, 7.25, 0.52], [2.12, 0.07, 5.12], [3.38, 8.98, 7.71], [0.47, 6.83, 8.39], [9.8, 0.82, 4.67], [1.86, 10.96, 1.67], [1.24, 6.37, 6.13], [11.54, 12.22, 6.32], [7.87, 4.51, 13.13], [10.27, 4.79, 8.54], [9.14, 6.93, 5.46], [4.39, 0.05, 10.54], [4.18, 3.63, 12.65], [4.13, 11.14, 7.02], [4.07, 4.37, 7.64], [2.95, 8.92, 1.99], [3.44, 5.25, 0.83], [11.91, 6.19, 12.8]]}}, "density": {"method": "The volume that VASP's r²SCAN+rVV10 gave after the learned potential's quench.", "known_error": "It was about 4% under the measured density in 32 chalcogenide glasses and films.", "g_per_cm3": 4.01}, "thermal_conductivity": {"method": "Calculated by the harmonic theory of Allen and Feldman, in r²SCAN+rVV10 without spin, by our plane-wave PAW DFT code. That relaxed the cell's atoms again at its volume, to 0.003 eV/Å, and found its force constants by perturbation theory, at 300 eV and Γ. They were interpolated to 4×4×4 wavevectors. The long-ranged forces of the Born charges are left out in this cell, and the levels there are smeared by 0.05 eV. A mode's diffusivity sums its couplings to the others by the heat flux, and we gave that sum's delta function a Gaussian's standard deviation of 0.61 meV, which is four spacings of the lower half of the modes. The modes have Bose–Einstein statistics, and the structure is frozen at every temperature. Anharmonicity, the long free paths of sound waves, any electrons' heat and a film's interfaces are left out.", "known_error": "It usually reads low, and it failed its check on changes. For about 35 chalcogenide glasses and films at room temperature, it gave a median of about 0.75 of the measured value, and 0.6 to 1.15 for eight in ten. Most bulk selenides read about 0.7, as did Ge₂Sb₂Te₅, the best-measured film, while one laboratory's films and two Te-rich glasses mostly read high. It followed the changes among bulk Ge–Ga–Se glasses, but among like tellurides it did worse than assuming none. Other temperatures are unchecked, and many such glasses soften or crystallise below 600 K.", "at_300_k_w_per_m_k": 0.238, "along_x_y_and_z_at_300_k_w_per_m_k": [0.264, 0.228, 0.223], "by_temperature_w_per_m_k": {"100 K": 0.199, "150 K": 0.22, "200 K": 0.23, "250 K": 0.235, "300 K": 0.238, "400 K": 0.242, "500 K": 0.243, "600 K": 0.244}, "notes_on_the_results": {"cautions": ["Its response to a field was very uneven, or off by over 10% by the program's estimate, so it was run again without the field."]}}, "run_times": ["r²SCAN+rVV10 relaxation, perturbation theory with a field and Allen–Feldman sums in our DFT code (100 atoms): 836 s on 16 vCPUs (AMD EPYC).", "r²SCAN+rVV10 relaxation, perturbation theory and Allen–Feldman sums in our DFT code (100 atoms): 551 s on 16 vCPUs (AMD EPYC)."]}